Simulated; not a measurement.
{"formula": "BaPdCm2O5", "space_group": "P4/mbm", "property": "relaxed structure and formation energy", "method": {"name": "r²SCAN", "program": "dft", "known_error": "On compounds of Pa to Cm in our tests, with or without rVV10, it missed over 50 measured formation enthalpies by 0.07 to 0.08 eV per atom and 147 volumes by 2.2% on average."}, "notes": ["DFT took every step of the relaxation. No distortion of lower symmetry was looked for, except any that an order of spins or orbitals brings, so the crystal may be unstable against one.", "The values with spin–orbit coupling rest on a further run, with no atom moved and the spins started along c. All the others leave it out. With Pa to Cm we haven't tested the coupling's effect on the formation energy against measurement, and it can differ much between functionals and between programs.", "The hull is built from a list of measured and predicted phases of these elements, in the same method. Most of those were relaxed by a learned potential and then loosely by DFT, which in a few left the potential's cell as it was.", "In our tests the cohesive energies of 22 transition metals missed by 0.4 eV per atom on average, and a compound carries its elements' errors in proportion.", "In our tests the cohesive energies of Th to Cm missed by up to 1 eV per atom.", "The density takes Cm's mass number as 247.", "A label such as O1 counts that element's sites, in the structure's order.", "Our list of phases has no other structure of this formula, so none was compared.", "Nearly all the compounds of Cm from which the hull is built are copies of like elements' compounds, so a missing competing phase is likelier than usual.", "Curium has no stable isotope, so this crystal is radioactive.", "Its gap is called direct or indirect in the zone of the magnetic cell, which is twice as large as the crystal's primitive cell and folds its bands.", "The gap in r²SCAN is typically 20 to 30% too narrow, by our tests.", "With spin–orbit coupling a gap in r²SCAN is usually too narrow, so it needn't be nearer the real one than the gap without.", "r²SCAN can choose the wrong magnetic order, or give one to a crystal that really has none."], "caution": "Some of these results are doubtful; see the notes after them.", "structure": {"cell": {"a": 6.699, "c": 5.918}, "sites": [["Ba", "2a", 0, 0, 0], ["Pd", "2d", 0, 0.5, 0], ["Cm", "4h", 0.1734, 0.6734, 0.5], ["O", "2b", 0, 0, 0.5], ["O", "8k", 0.3579, 0.8579, 0.2508]], "relaxed_in": "r²SCAN", "before_relaxation": {"source": "a guess, made by putting other elements into another crystal's structure, with its cell estimated from like compounds, by learned potentials and a fit to DFT's volumes", "space_group": "P4/mbm", "cell": {"a": 6.697, "c": 5.915}, "sites": [["Ba", "2a", 0, 0, 0], ["Pd", "2d", 0, 0.5, 0], ["Cm", "4h", 0.1738, 0.6738, 0.5], ["O", "2b", 0, 0, 0.5], ["O", "8k", 0.3595, 0.8595, 0.2549]]}}, "values": {"formation_energy_eV_per_atom": -2.788, "energy_above_hull_meV_per_atom": 0, "cohesive_energy_eV_per_atom": 5.89, "band_gap_eV": 2.18, "gap_is_direct": false, "least_direct_gap_eV": 2.25, "density_g_per_cm3": 10.23, "volume_Å3_per_atom": 14.75, "magnetic_order": "antiferromagnetic", "kind_of_order_is_decided_in_this_method": true, "net_moment_μB_per_formula_unit": 0.0, "formation_energy_with_spin_orbit_eV_per_atom": -2.774, "band_gap_with_spin_orbit_eV": 1.92, "dimensions_of_bonding": 3, "is_polar": false, "nearest_neighbours_Å": {"Pd–O": 2.0, "Cm–O": 2.29, "Ba–O": 2.96}, "neighbours": {"Ba": "10 O (2 at 2.96 and 8 at 2.98 Å)", "Pd": "4 O at 2.00 Å [PdO₄ square, angles 84 to 96°]", "Cm": "8 O (2 at 2.29, 2 at 2.48 and 4 at 2.59 Å)", "O1": "4 Cm at 2.48 Å and 2 Ba at 2.96 Å", "O2": "1 Pd at 2.00 Å, 3 Cm (1 at 2.29 and 2 at 2.59 Å) and 2 Ba at 2.98 Å"}, "shortest_distances_of_other_pairs_Å": {"Cm–Cm": 3.29, "Ba–Pd": 3.35, "Pd–Cm": 3.38, "Ba–Cm": 3.86}, "lowest_mixture_of_other_formulas": [{"formula": "Cm2O3", "space_group": "Ia-3", "share_of_atoms": 0.556, "formation_energy_eV_per_atom": -3.499, "structure_is_by_analogy": true}, {"formula": "BaPdO2", "space_group": "Pnma", "share_of_atoms": 0.444, "formation_energy_eV_per_atom": -1.825, "structure_is_from": "our own calculations"}], "energy_above_that_mixture_meV_per_atom": -33}, "notes_on_the_results": {"notes": ["Through its 10 O, Ba shares faces with 8 Cm, edges with 4 Ba and 4 Pd, and corners with 2 Ba and 8 Cm. Through its 4 O, Pd shares edges with 4 Ba and 4 Cm, and corners with 4 Cm. Through its 8 O, Cm shares faces with 4 Ba and 5 Cm, edges with 2 Pd, and corners with 4 Ba, 2 Pd and 2 Cm.", "The formation energy is relative to bcc Ba, fcc Pd (ferromagnetic in r²SCAN, unlike the real metal; the moments lower that metal by about 10 meV per Pd atom), antiferromagnetic distorted double hcp Cm and O₂ molecules.", "The relaxed crystal is itself among the listed phases, one built by analogy with a form of BaSm₂PdO₅.", "Its band edges weren't searched for again with spin–orbit coupling, so its gap with that may be too wide."]}, "run_times": {"relaxation_and_ground_state": ["r²SCAN single point, 14 runs (spin-polarised): from 23 s to 92 s (both of those: 18 atoms, 36 k-points, light settings) on 4 vCPUs (Intel Xeon), summing to 14 min.", "r²SCAN single point (36 atoms, 72 k-points, spin-polarised): 80 s on 16 vCPUs (Intel Xeon).", "r²SCAN relaxation, 2 runs (spin-polarised): 56 s (36 atoms, 72 k-points, 4 steps) and 97 s (18 atoms, 36 k-points, 7 steps) on 16 vCPUs.", "r²SCAN single point with band energies, 4 runs (36 atoms, spin-polarised): from 17 s (18 k-points, bands at 11 k-points) to 2.2 min (72 k-points, bands at 35 k-points) on 16 vCPUs, summing to 4.9 min.", "r²SCAN+SOC single point with band energies (36 atoms, 18 k-points, bands at 11 k-points): 4.8 min on 16 vCPUs (AMD EPYC).", "Together these used 4.5 vCPU-hours."]}}